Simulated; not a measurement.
{"formula": "Si", "space_group": "Pbam", "property": "orbital make-up of the electronic states", "method": {"name": "r²SCAN, with Löwdin's projections of the states", "program": "our DFT code", "known_error": "In our tests on 61 crystals, our DFT code and VASP agreed within 0.05 eV on a centre and 1 point on a share nine times in ten, but another choice of orbitals often changes a share by 10 to 60% of itself, and typically moves a centre by 0.1 eV, or by 0.3 for an early metal's d and 0.7 for a metal's p."}, "notes": ["Our DFT code projects the states on free atoms' orbitals, made orthogonal by Löwdin's method, and our own script averages over energy, so counts and shares are approximate.", "A shell's centre is the mean energy of the middle 80% of its filled states, over all its element's atoms, and its marks are the means around their 10% and 90% points. Its count includes its share of the bonds, so a formally empty shell has one too.", "Energies are from the valence-band top, and states are counted down to −17 eV. A shell may have gaps between its marks, so its centre is a mean and needn't be a level. Weight in a distant band can pull a mark far out, and the centre too.", "The shares of the highest filled and the lowest empty state are means over any states that are degenerate with them. Those within 0.3 eV can differ, since a flatter band nearby can outweigh that state.", "The remaining notes are on the crystal's structure and ground state.", "The gap in r²SCAN is typically 20 to 30% too narrow, by our tests."], "caution": "Some of these results are doubtful; see the notes after them.", "structure": {"cell": {"a": 7.296, "b": 11.94, "c": 3.843}, "sites": [["Si", "4g", 0.0271, 0.1755, 0], ["Si", "4g", 0.1946, 0.3444, 0], ["Si", "4h", 0.1059, 0.0732, 0.5], ["Si", "4h", 0.1409, 0.4552, 0.5]], "relaxed_in": "r²SCAN", "starting_structure": "a calculated one from the Open Quantum Materials Database"}, "values": {"filled_shells": {"Si 3p": {"electrons_per_atom": 2.8, "centre_eV": -3.43, "lower_mark_eV": -8.4, "upper_mark_eV": -1.0}}, "shares_within_0.3_eV_of_the_valence_band_top_percent": {"Si 3p": 97, "the rest": 3}, "shares_within_0.3_eV_of_the_conduction_band_bottom_percent": {"Si 3p": 57, "the rest": 43}, "shares_of_the_highest_filled_state_percent": {"Si 3p": 97, "the rest": 3}, "shares_of_the_lowest_empty_state_percent": {"Si 3p": 51, "the rest": 49}}, "ground_state": {"method": "r²SCAN", "program": "our DFT code", "energy_above_hull_meV_per_atom": 75, "magnetic_order": "none"}, "notes_on_the_results": {"notes": ["The rest of the states lies in shells that aren't named, such as most elements' outer s, or in no orbital, as between the atoms. At the conduction-band bottom it is so large that the named shells are a poor description.", "The remaining notes are on the crystal's structure and ground state.", "The crystal lies 75 meV per atom above another structure of this formula, a measured one (COD 4104917) in space group Fd-3m."]}, "run_times": {"this_property": ["Our DFT code, r²SCAN single point with density of states (16 atoms, 84 k-points, 600-point k-mesh for the density of states): 22 s on 16 vCPUs (Intel Xeon)."]}}